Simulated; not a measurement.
{"formula": "Zr3Ge", "space_group": "P4_2/n", "property": "lattice thermal conductivity", "of": {"temperature_K": 300}, "method": {"name": "the phonons' Boltzmann equation with three-phonon, four-phonon and isotope scattering but none by electrons, and wave-like tunnelling between branches, on forces from r²SCAN", "program": "The DFT code, phono3py 4.13 and FourPhonon 1.3, with our own scripts for the force constants", "known_error": "In our test on six metals, against the lattice's part in published calculations that have the electrons' scattering, three came within 15% and three were about 2 to 4 times too high, and four carbides and nitrides that we checked for their high values were 4 to 9 times too high."}, "notes": ["The conductivity is a mean over directions, for the perfect lattice as it is at 0 K, whether or not that survives to this temperature.", "The force constants were fitted to the forces in 46 randomly displaced supercells, without the long-range forces of Born charges, which need a gap.", "In r²SCAN the crystal has no gap, or one of under 0.1 eV. Heat that electrons carry, which is most of a good metal's, is left out, and so is their scattering of phonons. In our test, InAs, InSb and black phosphorus, whose calculated gaps are under 0.1 eV, came within 13% of their measured conductivities. Cu, TiC and θ-TaN came within 15% of the lattice's part in published calculations that have that scattering, but W was 4 times as high. Al was about 2 to 3.5 times as high as published even without it. TiN, HfN, TaC and NbC, which were checked for their high values, were 4 to 9 times as high as published lattice parts.", "The strongest bonds set the cubic forces' share, which says little of a loosely held atom.", "The carriers' medians are weighted by the heat that each mode carries, and that of the free path needn't be the product of the other two. These medians follow whichever modes still carry the heat, so more scattering can raise them.", "Branches are counted from the lowest at each wavevector.", "The phonons' mesh has 225 wavevectors, and a listed mode's share of the heat is that of all its equivalent wavevectors together. The modes nearest Γ also stand for the longer waves that the mesh misses, so their shares, and those of the lowest frequencies, depend on the mesh.", "Tunnelling between branches is in the conductivity, and is left out of the shares of the heat and of the medians.", "The grains' walls are taken to scatter every phonon. The values by axis within one grain have the bulk crystal's tunnelling.", "An element's sites are numbered in the order in which the structure lists them.", "The heat capacity and the diffusivity too are the vibrations' alone.", "The supercells' electrons are smeared by 0.2 eV, which weakens any anomaly that comes from the Fermi surface.", "Wavevectors q are in the reciprocal axes of the conventional cell."], "caution": "Some of these results are doubtful; see the notes after them.", "values": {"conductivity_W_per_m_K": 4.4, "conductivity_by_axis_W_per_m_K": {"a": 4.1, "b": 4.1, "c": 5.0}, "isotopically_pure_conductivity_W_per_m_K": 4.5, "conductivity_in_100_nm_grains_W_per_m_K": 2.9, "conductivity_by_axis_within_one_100_nm_grain_W_per_m_K": {"a": 2.5, "b": 2.5, "c": 3.5}, "frequency_below_which_heat_is_carried_in_100_nm_grains_cm-1": {"50%": 69, "90%": 149}, "percent_of_heat_by_the_lowest_three_branches_in_100_nm_grains": 47, "lattice_thermal_diffusivity_mm2_per_s": 2.3, "isochoric_heat_capacity_MJ_per_m3_K": 1.87, "heat_carriers": {"median_free_path_nm": 46, "median_speed_km_per_s": 2.7, "median_lifetime_ps": 15, "percent_of_heat_capacity_that_carries_half_the_heat": 0.74}, "frequency_below_which_heat_is_carried_cm-1": {"50%": 52, "90%": 133}, "percent_of_heat_by_frequency_cm-1": {"0 to 20": 7, "20 to 40": 27, "40 to 60": 25, "60 to 80": 18, "80 to 100": 7, "100 to 120": 4, "120 to 140": 4, "140 to 160": 4, "over 160": 5}, "percent_of_heat_by_branch": {"1": 17, "2": 20, "3": 25, "4": 4, "5": 6, "6": 4, "7 to 96": 24}, "modes_that_carry_the_most_heat": [{"branch": 3, "at": "q = (1/5, 0, 0)", "equivalent_wavevectors": 4, "frequency_cm-1": 31, "speed_km_per_s": 5.2, "lifetime_ps": 62, "percent_of_heat": 7.6}, {"branch": 3, "at": "q = (1/5, 0, 1/9)", "equivalent_wavevectors": 8, "frequency_cm-1": 47, "speed_km_per_s": 4.9, "lifetime_ps": 23, "percent_of_heat": 4.8}, {"branch": 3, "at": "q = (1/5, 1/5, 0)", "equivalent_wavevectors": 4, "frequency_cm-1": 45, "speed_km_per_s": 5.1, "lifetime_ps": 30, "percent_of_heat": 3.1}, {"branch": 2, "at": "q = (1/5, 0, 0)", "equivalent_wavevectors": 4, "frequency_cm-1": 18, "speed_km_per_s": 3.0, "lifetime_ps": 72, "percent_of_heat": 3.0}, {"branch": 3, "at": "q = (0, 0, 1/9)", "equivalent_wavevectors": 2, "frequency_cm-1": 36, "speed_km_per_s": 5.2, "lifetime_ps": 38, "percent_of_heat": 2.8}, {"branch": 3, "at": "q = (1/5, 1/5, 1/9)", "equivalent_wavevectors": 8, "frequency_cm-1": 56, "speed_km_per_s": 4.7, "lifetime_ps": 17, "percent_of_heat": 2.8}, {"branch": 2, "at": "q = (1/5, 0, 1/9)", "equivalent_wavevectors": 8, "frequency_cm-1": 27, "speed_km_per_s": 2.9, "lifetime_ps": 35, "percent_of_heat": 2.5}, {"branch": 1, "at": "q = (1/5, 0, 1/9)", "equivalent_wavevectors": 8, "frequency_cm-1": 26, "speed_km_per_s": 2.8, "lifetime_ps": 36, "percent_of_heat": 2.5}], "heat_capacity_weighted_anharmonic_linewidth_percent_of_frequency": 0.59, "cubic_forces_at_classical_thermal_displacements_percent_of_harmonic": 14, "four_phonon_percent_of_heat_carrying_phonons_scattering": 4, "tunnelling_percent_of_conductivity": 6}, "structure": {"origin_choice": 2, "cell": {"a": 11.108, "c": 5.475}, "sites": [["Zr", "8g", 0.0342, 0.5701, 0.2425], ["Zr", "8g", 0.1106, 0.2229, 0.0287], ["Zr", "8g", 0.1434, 0.6682, 0.7174], ["Ge", "8g", 0.0454, 0.2083, 0.5371]], "relaxed_in": "r²SCAN", "starting_structure": "a calculated one from the Materials Project"}, "ground_state": {"method": "r²SCAN", "program": "dft", "energy_above_hull_meV_per_atom": 8, "magnetic_order": "none"}, "notes_on_the_results": {"notes": ["Its phonons live so long that scattering by electrons, which is left out, may well dominate. So the conductivity may be several times too high, and fall too fast with temperature.", "The conductivity would be 5% higher without four-phonon scattering, and 1% lower in the relaxation-time approximation.", "Our own correction for the longest sound waves, which phono3py's mesh samples poorly, gives 14% of the conductivity.", "Tunnelling isn't calculated again for the mean values without four-phonon scattering, with one isotope of each element and in grains, but is held at 0.28 W/(m K).", "By the fitted force constants, the lowest optical mode at Γ is 65 cm⁻¹, moving the atoms mostly perpendicular to c, with 89% of its kinetic energy on Zr (54% on Zr1 and 27% on Zr3) and 11% on Ge; and the lowest mode of the waves that double the cell, at X, is 40 cm⁻¹, moving the atoms mostly along c, with 80% of its kinetic energy on Zr (29% on Zr3 and 27% on Zr1) and 20% on Ge.", "A separate calculation of its harmonic spectrum, by frozen waves, found no imaginary mode at its own wavevectors."]}, "run_times": {"this_property": ["Drawing of randomly displaced supercells: 2 s on 4 vCPUs (Intel Xeon).", "r²SCAN single point, 50 runs: from 48 s (96 atoms, 2×2×2 k-mesh) to 7.8 min (160 atoms, 18 k-points) on 16 vCPUs, summing to 2.5 h.", "phono3py and FourPhonon, phonon Boltzmann transport with three-phonon scattering and randomly sampled four-phonon processes, after a fit of force constants to given forces (32 atoms, 225 three-phonon q-points): 7.2 min on 16 vCPUs (Intel Xeon).", "Together these used 42 vCPU-hours."]}}